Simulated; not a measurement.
{"formula": "MgS", "space_group": "Fm-3m", "property": "permittivity and refractive index", "units": {}, "notes": ["The starting structure is a measured one from the Crystallography Open Database, with 2 atoms in the primitive cell.", "A method without structure_from relaxed the crystal itself. Its time sums all of its runs on this crystal, with any search of magnetic orders. A method with structure_from starts from that ground state, whose runs its time leaves out, and so does one with relaxed_again_from, which then relaxes the crystal by its own method. Runs on elements and free atoms, which many crystals share, are mostly left out too. Machines differ, so like runs' times can differ severalfold. K-points are counted before symmetry."], "caution": "Some of these results are doubtful; see the notes after them.", "calculated": {"the local density approximation": [{"method": "LDA", "program": "our DFT code", "structure_from": "LDA", "calculation": "the dielectric response", "qualified_as": {"refractive index": "of the electrons alone, at long wavelengths", "birefringence": "of the electrons alone, at long wavelengths; in size"}, "caution": "Some of these results are doubtful; see the notes after them.", "values": {"static permittivity": 14.3, "electronic permittivity": 5.59, "refractive index": 2.36, "birefringence": 0.0}, "vCPU_hours": 0.02, "longest_run": "Our DFT code, LDA DFPT Γ-point phonons, permittivity and Born charges with their ground state (2 atoms, 7×7×7 k-mesh, 8×8×8 k-mesh for the field's response in a reduced basis): 18 s on 4 vCPUs (Intel Xeon)"}], "GGAs": [{"method": "BLYP", "program": "our DFT code", "structure_from": "BLYP", "calculation": "the dielectric response", "qualified_as": {"refractive index": "of the electrons alone, at long wavelengths", "birefringence": "of the electrons alone, at long wavelengths; in size"}, "caution": "Some of these results are doubtful; see the notes after them.", "values": {"static permittivity": 20.6, "electronic permittivity": 5.22, "refractive index": 2.28, "birefringence": 0.0}, "vCPU_hours": 0.0067, "longest_run": "Our DFT code, BLYP DFPT Γ-point phonons, permittivity and Born charges with their ground state (2 atoms, 6×6×6 k-mesh, 6×6×6 k-mesh for the field's response in a reduced basis): 6 s on 4 vCPUs (AMD EPYC)"}, {"method": "PBE", "program": "our DFT code", "structure_from": "PBE", "calculation": "the dielectric response", "qualified_as": {"refractive index": "of the electrons alone, at long wavelengths", "birefringence": "of the electrons alone, at long wavelengths; in size"}, "caution": "Some of these results are doubtful; see the notes after them.", "values": {"static permittivity": 16.4, "electronic permittivity": 5.41, "refractive index": 2.33, "birefringence": 0.0}, "vCPU_hours": 0.012, "longest_run": "Our DFT code, PBE DFPT Γ-point phonons, permittivity and Born charges with their ground state (2 atoms, 6×6×6 k-mesh, 6×6×6 k-mesh for the field's response in a reduced basis): 11 s on 4 vCPUs (Intel Xeon)"}, {"method": "PBEsol", "program": "our DFT code", "structure_from": "PBEsol", "calculation": "the dielectric response", "qualified_as": {"refractive index": "of the electrons alone, at long wavelengths", "birefringence": "of the electrons alone, at long wavelengths; in size"}, "values": {"static permittivity": 14.8, "electronic permittivity": 5.53, "refractive index": 2.35, "birefringence": 0.0}, "vCPU_hours": 0.0044, "longest_run": "Our DFT code, PBEsol DFPT Γ-point phonons, permittivity and Born charges with their ground state (2 atoms, 7×7×7 k-mesh, 8×8×8 k-mesh for the field's response in a reduced basis): 4 s on 4 vCPUs (AMD EPYC)"}, {"method": "PBEsol", "program": "our DFT code", "structure_from": "r²SCAN", "calculation": "the electrons' response", "qualified_as": {"electronic permittivity": "on the structure from r²SCAN", "refractive index": "on the structure from r²SCAN, of the electrons alone, at long wavelengths", "birefringence": "on the structure from r²SCAN, of the electrons alone, at long wavelengths; in size"}, "values": {"electronic permittivity": 5.53, "refractive index": 2.35, "birefringence": 0.0}, "vCPU_hours": 0.0056, "longest_run": "Our DFT code, PBEsol DFPT permittivity and Born charges with their ground state (2 atoms, 6×6×6 k-mesh, 6×6×6 k-mesh for the field's response in a reduced basis): 4 s on 4 vCPUs (Intel Xeon)"}, {"method": "revPBE", "program": "our DFT code", "structure_from": "revPBE", "calculation": "the dielectric response", "qualified_as": {"refractive index": "of the electrons alone, at long wavelengths", "birefringence": "of the electrons alone, at long wavelengths; in size"}, "caution": "Some of these results are doubtful; see the notes after them.", "values": {"static permittivity": 17.2, "electronic permittivity": 5.33, "refractive index": 2.31, "birefringence": 0.0}, "vCPU_hours": 0.0044, "longest_run": "Our DFT code, revPBE DFPT Γ-point phonons, permittivity and Born charges with their ground state (2 atoms, 6×6×6 k-mesh, 6×6×6 k-mesh for the field's response in a reduced basis): 4 s on 4 vCPUs (AMD EPYC)"}, {"method": "RPBE", "program": "our DFT code", "structure_from": "RPBE", "calculation": "the dielectric response", "qualified_as": {"refractive index": "of the electrons alone, at long wavelengths", "birefringence": "of the electrons alone, at long wavelengths; in size"}, "caution": "Some of these results are doubtful; see the notes after them.", "values": {"static permittivity": 17.6, "electronic permittivity": 5.31, "refractive index": 2.3, "birefringence": 0.0}, "vCPU_hours": 0.0067, "longest_run": "Our DFT code, RPBE DFPT Γ-point phonons, permittivity and Born charges with their ground state (2 atoms, 6×6×6 k-mesh, 6×6×6 k-mesh for the field's response in a reduced basis): 6 s on 4 vCPUs (Intel Xeon)"}], "GGAs with dispersion forces": [{"method": "PBE+D3", "program": "our DFT code", "structure_from": "PBE+D3", "calculation": "the dielectric response", "qualified_as": {"refractive index": "of the electrons alone, at long wavelengths", "birefringence": "of the electrons alone, at long wavelengths; in size"}, "values": {"static permittivity": 14.0, "electronic permittivity": 5.42, "refractive index": 2.33, "birefringence": 0.0}, "vCPU_hours": 0.0078, "longest_run": "Our DFT code, PBE+D3 DFPT Γ-point phonons, permittivity and Born charges with their ground state (2 atoms, 7×7×7 k-mesh, 8×8×8 k-mesh for the field's response in a reduced basis): 7 s on 4 vCPUs (Intel Xeon)"}, {"method": "revPBE+D3", "program": "our DFT code", "structure_from": "revPBE+D3", "calculation": "the dielectric response", "qualified_as": {"refractive index": "of the electrons alone, at long wavelengths", "birefringence": "of the electrons alone, at long wavelengths; in size"}, "values": {"static permittivity": 12.9, "electronic permittivity": 5.34, "refractive index": 2.31, "birefringence": 0.0}, "vCPU_hours": 0.021, "longest_run": "Our DFT code, revPBE+D3 DFPT Γ-point phonons, permittivity and Born charges with their ground state (2 atoms, 7×7×7 k-mesh, 8×8×8 k-mesh for the field's response in a reduced basis): 19 s on 4 vCPUs (Intel Xeon)"}], "meta-GGAs": [{"method": "r²SCAN", "program": "our DFT code", "structure_from": "r²SCAN", "calculation": "the dielectric response", "qualified_as": {"refractive index": "of the electrons alone, at long wavelengths", "birefringence": "of the electrons alone, at long wavelengths; in size"}, "values": {"static permittivity": 14.5, "electronic permittivity": 4.9, "refractive index": 2.21, "birefringence": 0.0}, "vCPU_hours": 0.011, "longest_run": "Our DFT code, r²SCAN DFPT Γ-point phonons, permittivity and Born charges with their ground state (2 atoms, 6×6×6 k-mesh, 6×6×6 k-mesh for the field's response in a reduced basis): 10 s on 4 vCPUs (AMD EPYC)"}, {"method": "r²SCAN", "program": "VASP 6.6.1", "structure_from": "r²SCAN", "calculation": "the dielectric response", "qualified_as": {"refractive index": "of the electrons alone, at long wavelengths", "birefringence": "of the electrons alone, at long wavelengths; in size"}, "notes": ["VASP calculated the response to a field from finite fields, and the vibrations at Γ from displacements in r²SCAN, for the crystal as our DFT code relaxed it."], "values": {"static permittivity": 14.4, "electronic permittivity": 4.81, "refractive index": 2.19, "birefringence": 0.0}}, {"method": "r²SCAN", "program": "our DFT code", "structure_from": "r²SCAN+rVV10", "calculation": "the dielectric response", "qualified_as": {"refractive index": "of the electrons alone, at long wavelengths", "birefringence": "of the electrons alone, at long wavelengths; in size"}, "values": {"electronic permittivity": 4.9, "refractive index": 2.21, "birefringence": 0.0}, "vCPU_hours": 0.026, "longest_run": "Our DFT code, r²SCAN+rVV10 finite-difference Γ-point phonons with their ground state (2 atoms, 6×6×6 k-mesh): 15 s on 4 vCPUs (Intel Xeon)", "time_is_shared_with": ["r²SCAN+rVV10"]}, {"method": "r²SCAN", "program": "our DFT code", "structure_from": "r²SCAN+D4", "calculation": "the dielectric response", "qualified_as": {"refractive index": "of the electrons alone, at long wavelengths", "birefringence": "of the electrons alone, at long wavelengths; in size"}, "values": {"electronic permittivity": 4.9, "refractive index": 2.21, "birefringence": 0.0}, "vCPU_hours": 0.012, "longest_run": "Our DFT code, r²SCAN DFPT permittivity and Born charges with their ground state (2 atoms, 7×7×7 k-mesh, 8×8×8 k-mesh for the field's response in a reduced basis): 8 s on 4 vCPUs (AMD EPYC)", "time_is_shared_with": ["r²SCAN+D4"]}, {"method": "r²SCAN with independent particles and r²SCAN's gap", "program": "our DFT code", "structure_from": "r²SCAN", "calculation": "an absorption spectrum", "values": {"electronic permittivity": 5.15}, "vCPU_hours": 0.0056, "longest_run": "Our DFT code, r²SCAN single point with independent-particle optics (2 atoms, 432 k-points, 8 empty bands): 3 s on 4 vCPUs (AMD EPYC)", "time_is_shared_with": ["r²SCAN with independent particles and r²SCAN's gap, at 589 nm", "r²SCAN with independent particles and r²SCAN's gap, at long wavelengths"]}, {"method": "r²SCAN with independent particles and r²SCAN's gap, at 589 nm", "program": "our DFT code", "structure_from": "r²SCAN", "calculation": "an absorption spectrum", "qualified_as": {"birefringence": "in size"}, "values": {"refractive index": 2.35, "birefringence": 0.0}, "vCPU_hours": 0.0056, "longest_run": "Our DFT code, r²SCAN single point with independent-particle optics (2 atoms, 432 k-points, 8 empty bands): 3 s on 4 vCPUs (AMD EPYC)", "time_is_shared_with": ["r²SCAN with independent particles and r²SCAN's gap", "r²SCAN with independent particles and r²SCAN's gap, at long wavelengths"]}, {"method": "r²SCAN with independent particles and r²SCAN's gap, at long wavelengths", "program": "our DFT code", "structure_from": "r²SCAN", "calculation": "an absorption spectrum", "qualified_as": {"birefringence": "in size"}, "values": {"refractive index": 2.27, "birefringence": 0.0}, "vCPU_hours": 0.0056, "longest_run": "Our DFT code, r²SCAN single point with independent-particle optics (2 atoms, 432 k-points, 8 empty bands): 3 s on 4 vCPUs (AMD EPYC)", "time_is_shared_with": ["r²SCAN with independent particles and r²SCAN's gap", "r²SCAN with independent particles and r²SCAN's gap, at 589 nm"]}, {"method": "r²SCAN+D3", "program": "our DFT code", "structure_from": "r²SCAN+D3", "calculation": "the dielectric response", "qualified_as": {"refractive index": "of the electrons alone, at long wavelengths", "birefringence": "of the electrons alone, at long wavelengths; in size"}, "values": {"static permittivity": 13.5, "electronic permittivity": 4.91, "refractive index": 2.22, "birefringence": 0.0}, "vCPU_hours": 0.013, "longest_run": "Our DFT code, r²SCAN+D3 DFPT Γ-point phonons, permittivity and Born charges with their ground state (2 atoms, 7×7×7 k-mesh, 8×8×8 k-mesh for the field's response in a reduced basis): 12 s on 4 vCPUs (AMD EPYC)"}, {"method": "r²SCAN+D4", "program": "our DFT code", "structure_from": "r²SCAN+D4", "calculation": "the dielectric response", "values": {"static permittivity": 14.0}, "vCPU_hours": 0.012, "longest_run": "Our DFT code, r²SCAN DFPT permittivity and Born charges with their ground state (2 atoms, 7×7×7 k-mesh, 8×8×8 k-mesh for the field's response in a reduced basis): 8 s on 4 vCPUs (AMD EPYC)", "time_is_shared_with": ["r²SCAN"]}, {"method": "r²SCAN+rVV10", "program": "our DFT code", "structure_from": "r²SCAN+rVV10", "calculation": "the dielectric response", "values": {"static permittivity": 14.0}, "vCPU_hours": 0.026, "longest_run": "Our DFT code, r²SCAN+rVV10 finite-difference Γ-point phonons with their ground state (2 atoms, 6×6×6 k-mesh): 15 s on 4 vCPUs (Intel Xeon)", "time_is_shared_with": ["r²SCAN"]}], "hybrid functionals": [{"method": "B3LYP", "program": "our DFT code", "structure_from": "B3LYP", "calculation": "the dielectric response", "qualified_as": {"refractive index": "of the electrons alone, at long wavelengths", "birefringence": "of the electrons alone, at long wavelengths; in size"}, "values": {"static permittivity": 18.4, "electronic permittivity": 4.81, "refractive index": 2.19, "birefringence": 0.0}, "vCPU_hours": 0.2, "longest_run": "Our DFT code, B3LYP DFPT permittivity and Born charges with their ground state (2 atoms, 7×7×7 k-mesh): 22 s on 16 vCPUs (Intel Xeon)"}, {"method": "HSE06", "program": "our DFT code", "structure_from": "HSE06", "calculation": "the dielectric response", "qualified_as": {"refractive index": "of the electrons alone, at long wavelengths", "birefringence": "of the electrons alone, at long wavelengths; in size"}, "values": {"static permittivity": 15.1, "electronic permittivity": 4.95, "refractive index": 2.23, "birefringence": 0.0}, "vCPU_hours": 0.15, "longest_run": "Our DFT code, HSE06 DFPT permittivity and Born charges with their ground state (2 atoms, 4×4×4 k-mesh, 4×4×4 k-mesh for the field's response in a reduced basis, 4×4×4 k-mesh for the exact exchange in that response): 18 s on 16 vCPUs (Intel Xeon)"}, {"method": "HSE06", "program": "our DFT code", "structure_from": "r²SCAN", "calculation": "the electrons' response", "qualified_as": {"electronic permittivity": "on the structure from r²SCAN", "refractive index": "on the structure from r²SCAN, of the electrons alone, at long wavelengths", "birefringence": "on the structure from r²SCAN, of the electrons alone, at long wavelengths; in size"}, "values": {"electronic permittivity": 4.95, "refractive index": 2.23, "birefringence": 0.0}, "vCPU_hours": 0.18, "longest_run": "Our DFT code, HSE06 DFPT permittivity and Born charges with their ground state (2 atoms, 4×4×4 k-mesh, 4×4×4 k-mesh for the field's response in a reduced basis, 4×4×4 k-mesh for the exact exchange in that response): 22 s on 16 vCPUs (Intel Xeon)"}, {"method": "HSE06+D3", "program": "our DFT code", "structure_from": "HSE06+D3", "calculation": "the dielectric response", "qualified_as": {"refractive index": "of the electrons alone, at long wavelengths", "birefringence": "of the electrons alone, at long wavelengths; in size"}, "values": {"static permittivity": 12.8, "electronic permittivity": 4.98, "refractive index": 2.23, "birefringence": 0.0}, "vCPU_hours": 0.26, "longest_run": "Our DFT code, HSE06+D3 DFPT Γ-point phonons with their ground state (2 atoms, 7×7×7 k-mesh): 40 s on 16 vCPUs (Intel Xeon)"}, {"method": "HSEsol", "program": "our DFT code", "structure_from": "HSEsol", "calculation": "the dielectric response", "qualified_as": {"refractive index": "of the electrons alone, at long wavelengths", "birefringence": "of the electrons alone, at long wavelengths; in size"}, "values": {"static permittivity": 14.2, "electronic permittivity": 5.01, "refractive index": 2.24, "birefringence": 0.0}, "vCPU_hours": 0.15, "longest_run": "Our DFT code, HSEsol DFPT permittivity and Born charges with their ground state (2 atoms, 4×4×4 k-mesh, 4×4×4 k-mesh for the field's response in a reduced basis, 4×4×4 k-mesh for the exact exchange in that response): 20 s on 16 vCPUs (Intel Xeon)"}, {"method": "PBE0", "program": "our DFT code", "structure_from": "PBE0", "calculation": "the dielectric response", "qualified_as": {"refractive index": "of the electrons alone, at long wavelengths", "birefringence": "of the electrons alone, at long wavelengths; in size"}, "values": {"static permittivity": 15.1, "electronic permittivity": 4.9, "refractive index": 2.21, "birefringence": 0.0}, "vCPU_hours": 0.27, "longest_run": "Our DFT code, PBE0 DFPT permittivity and Born charges with their ground state (2 atoms, 7×7×7 k-mesh): 27 s on 16 vCPUs (Intel Xeon)"}, {"method": "r²SCAN with independent particles and HSE06's gap", "program": "our DFT code", "structure_from": "r²SCAN", "calculation": "an absorption spectrum", "values": {"electronic permittivity": 5.05}, "vCPU_hours": 0.04, "longest_run": "Our DFT code, HSE06 single point with band energies (2 atoms, 5×5×5 k-mesh, bands at 3 k-points): 8 s on 16 vCPUs (Intel Xeon)", "time_is_shared_with": ["r²SCAN with independent particles and HSE06's gap, at 589 nm", "r²SCAN with independent particles and HSE06's gap, at long wavelengths"]}, {"method": "r²SCAN with independent particles and HSE06's gap, at 589 nm", "program": "our DFT code", "structure_from": "r²SCAN", "calculation": "an absorption spectrum", "qualified_as": {"birefringence": "in size"}, "values": {"refractive index": 2.32, "birefringence": 0.0}, "vCPU_hours": 0.04, "longest_run": "Our DFT code, HSE06 single point with band energies (2 atoms, 5×5×5 k-mesh, bands at 3 k-points): 8 s on 16 vCPUs (Intel Xeon)", "time_is_shared_with": ["r²SCAN with independent particles and HSE06's gap", "r²SCAN with independent particles and HSE06's gap, at long wavelengths"]}, {"method": "r²SCAN with independent particles and HSE06's gap, at long wavelengths", "program": "our DFT code", "structure_from": "r²SCAN", "calculation": "an absorption spectrum", "qualified_as": {"birefringence": "in size"}, "values": {"refractive index": 2.25, "birefringence": 0.0}, "vCPU_hours": 0.04, "longest_run": "Our DFT code, HSE06 single point with band energies (2 atoms, 5×5×5 k-mesh, bands at 3 k-points): 8 s on 16 vCPUs (Intel Xeon)", "time_is_shared_with": ["r²SCAN with independent particles and HSE06's gap", "r²SCAN with independent particles and HSE06's gap, at 589 nm"]}, {"method": "r²SCAN0", "program": "our DFT code", "structure_from": "r²SCAN0", "calculation": "the dielectric response", "qualified_as": {"refractive index": "of the electrons alone, at long wavelengths", "birefringence": "of the electrons alone, at long wavelengths; in size"}, "values": {"static permittivity": 14.2, "electronic permittivity": 4.66, "refractive index": 2.16, "birefringence": 0.0}, "vCPU_hours": 0.18, "longest_run": "Our DFT code, r²SCAN0 DFPT Γ-point phonons with their ground state (2 atoms, 6×6×6 k-mesh): 15 s on 16 vCPUs (Intel Xeon)"}, {"method": "r²SCANh", "program": "our DFT code", "structure_from": "r²SCANh", "calculation": "the dielectric response", "qualified_as": {"refractive index": "of the electrons alone, at long wavelengths", "birefringence": "of the electrons alone, at long wavelengths; in size"}, "values": {"static permittivity": 14.4, "electronic permittivity": 4.78, "refractive index": 2.19, "birefringence": 0.0}, "vCPU_hours": 0.21, "longest_run": "Our DFT code, r²SCANh DFPT permittivity and Born charges with their ground state (2 atoms, 7×7×7 k-mesh): 22 s on 16 vCPUs (Intel Xeon)"}], "GW and the Bethe–Salpeter equation": [{"method": "r²SCAN with independent particles and G₀W₀'s gap", "program": "our DFT code", "structure_from": "r²SCAN", "calculation": "an absorption spectrum", "values": {"electronic permittivity": 4.66}, "vCPU_hours": 0.17, "longest_run": "Our DFT code, G₀W₀@r²SCAN quasiparticle energies with their ground state (2 atoms, 16 k-points, 1,184 bands, 600 eV screening cutoff): 62 s on 4 vCPUs (AMD EPYC)", "time_is_shared_with": ["r²SCAN with independent particles and G₀W₀'s gap, at 589 nm", "r²SCAN with independent particles and G₀W₀'s gap, at long wavelengths"]}, {"method": "r²SCAN with independent particles and G₀W₀'s gap, at 589 nm", "program": "our DFT code", "structure_from": "r²SCAN", "calculation": "an absorption spectrum", "qualified_as": {"birefringence": "in size"}, "notes": ["A shift to G₀W₀'s gap, with no excitons to draw the absorption back down, tends to make the index and its dispersion too low, most where the gap is wide."], "values": {"refractive index": 2.21, "birefringence": 0.0}, "vCPU_hours": 0.17, "longest_run": "Our DFT code, G₀W₀@r²SCAN quasiparticle energies with their ground state (2 atoms, 16 k-points, 1,184 bands, 600 eV screening cutoff): 62 s on 4 vCPUs (AMD EPYC)", "time_is_shared_with": ["r²SCAN with independent particles and G₀W₀'s gap", "r²SCAN with independent particles and G₀W₀'s gap, at long wavelengths"]}, {"method": "r²SCAN with independent particles and G₀W₀'s gap, at long wavelengths", "program": "our DFT code", "structure_from": "r²SCAN", "calculation": "an absorption spectrum", "qualified_as": {"birefringence": "in size"}, "notes": ["A shift to G₀W₀'s gap, with no excitons to draw the absorption back down, tends to make the index and its dispersion too low, most where the gap is wide."], "values": {"refractive index": 2.16, "birefringence": 0.0}, "vCPU_hours": 0.17, "longest_run": "Our DFT code, G₀W₀@r²SCAN quasiparticle energies with their ground state (2 atoms, 16 k-points, 1,184 bands, 600 eV screening cutoff): 62 s on 4 vCPUs (AMD EPYC)", "time_is_shared_with": ["r²SCAN with independent particles and G₀W₀'s gap", "r²SCAN with independent particles and G₀W₀'s gap, at 589 nm"]}]}, "notes_on_the_results": {"notes_on_several_methods": [{"methods": ["LDA", "BLYP", "PBE", "PBEsol in our DFT code, on the structure from PBEsol", "revPBE", "RPBE", "r²SCAN in our DFT code, on the structure from r²SCAN"], "note": "The k-mesh may be coarse for the vibrations. It wasn't refined further, since a small error in their forces would change the static permittivity by under 4%."}]}}